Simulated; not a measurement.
{"formula": "Pb3Zn3V2TeO14", "space_group": "P321", "property": "lattice thermal conductivity", "of": {"temperature_K": 300}, "method": {"name": "harmonic phonons by finite displacements in r²SCAN", "program": "Our DFT code for the forces and phonopy 4.13 for the interpolation, with our own scripts for the force constants and sums", "known_error": "In our tests of r²SCAN, 11 of 136 crystals with a measured structure had an imaginary mode, and in 7 crystals whose lowest mode was at 20i to 73i cm⁻¹, VASP's lay within 9 cm⁻¹ of it."}, "notes": ["The vibrations are calculated without spin–orbit coupling, which can shift them with such heavy atoms.", "The remaining notes are on the crystal's structure and ground state.", "In our tests on thirteen oxides of pentavalent V, the gap in r²SCAN was from 13% narrower than the measured one to 30% wider, and more often wider.", "With spin–orbit coupling a gap in r²SCAN is usually too narrow, so it needn't be nearer the real one than the gap without."], "caution": "Some of these results are doubtful; see the notes after them.", "structure": {"cell": {"a": 8.637, "c": 5.189}, "sites": [["Pb", "3e", 0.393, 0, 0], ["Zn", "3f", 0.7572, 0, 0.5], ["V", "2d", "1/3", "2/3", 0.5492], ["Te", "1a", 0, 0, 0], ["O", "2d", "1/3", "2/3", 0.2263], ["O", "6g", 0.0873, 0.2101, 0.2131], ["O", "6g", 0.1917, 0.7355, 0.6714]], "relaxed_in": "r²SCAN", "starting_structure": "a measured one from the Crystallography Open Database"}, "values": {"conductivity_W_per_m_K": null}, "ground_state": {"method": "r²SCAN", "program": "our DFT code", "energy_above_hull_meV_per_atom": 0, "magnetic_order": "none"}, "notes_on_the_results": {"notes": ["No conductivity was calculated, since the Boltzmann equation needs every phonon to be real.", "There are imaginary modes at 1 of the 4 wavevectors that were calculated. The lowest calculated mode is 12i cm⁻¹ at M. It has 75% of its kinetic energy on Pb and 18% on O, and moves the atoms mostly perpendicular to c. O moves furthest. So the crystal would probably distort at 0 K, unless zero-point motion prevents it. Heat can make such a structure stable, which harmonic phonons can't show."]}, "run_times": {"this_property": ["Our DFT code, r²SCAN single point (23 atoms, 72 k-points): 18 s on 4 vCPUs (AMD EPYC).", "Our DFT code, r²SCAN single point, 109 runs: from 13 s (23 atoms, 72 k-points) to 48 s (46 atoms, 36 k-points) on 16 vCPUs (AMD EPYC), summing to 50 min.", "Our DFT code, r²SCAN DFPT permittivity and Born charges with their ground state (23 atoms, 36 k-points, further k-points of its own for the field's response): 16 s on 16 vCPUs (AMD EPYC).", "phonopy, phonon spectrum and thermal properties from given force constants (23 atoms): 8 s on 4 vCPUs (AMD EPYC).", "phonopy, phonon density of states from given force constants (23 atoms): 4 s on 4 vCPUs (AMD EPYC).", "Together these used 13 vCPU-hours."]}}